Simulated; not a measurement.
{"formula": "MgZnMnF6", "space_group": "P-31c", "property": "surface energy and band edges", "of": {"face": "(1 0 -1 0)", "termination": "half a plane of Mn2F4, with MgZnF4 at 1.52 Å beneath it as cut"}, "method": {"name": "r²SCAN+U (U = 1.7 eV on Mn) on a slab, with HSE06 for the band edges that are marked so", "program": "dft", "known_error": "Magnets with a gap are untested, and on ten faces of other crystals ionisation energies were on average 0.8 eV too low in r²SCAN and 0.4 eV off in HSE06, and up to 1.7 and 1.1 too low. No slab in those tests had a U."}, "notes": ["The slab was started in the crystal's magnetic order, and no other was tried at the face.", "The band edges are the crystal's own, and leave out the face's states in the gap.", "The moments are sizes, for each element's outermost atoms, however deep those lie. Each is within a sphere whose radius is about 0.4 of its atom's shortest bond, so a change in that bond at the face changes the value by that alone.", "The cut leaves half of one plane on each side, and a face that ends in a whole plane can have very different values.", "The cut breaks 8.5 Mn–F (2.15 Å), 4.2 Mg–F (1.98 Å) and 4.2 Zn–F (2.03 Å) bonds per nm², for the two new faces together.", "With a U, the d or f electrons at a face may have several states, and no other was sought.", "The slab is bare and stoichiometric. A learned potential (PET-OMat) chose its cut and starting positions, from which r²SCAN+U relaxed it, with its middle held. A reconstruction may have been missed.", "The remaining notes are on the crystal's structure and ground state.", "In our tests on five chlorides and bromides, the gap in r²SCAN with a U was up to 1.5 eV too narrow. We have tested no fluoride, whose gap may be several eV too narrow.", "r²SCAN+U can choose the wrong magnetic order, or give one to a crystal that really has none."], "caution": "The crystal's structure or ground state is in some doubt; see the notes after the results.", "structure": {"cell": {"a": 5.161, "c": 9.139}, "sites": [["Mg", "2c", "1/3", "2/3", 0.25], ["Zn", "2d", "2/3", "1/3", 0.25], ["Mn", "2b", 0, 0, 0], ["F", "12i", 0.0067, 0.3462, 0.1329]], "relaxed_in": "r²SCAN+U (U = 1.7 eV on Mn)", "starting_structure": "a calculated one from the Alexandria database", "slab": {"atoms": 90, "thickness_A": 22.3, "surface_cell": {"a": 5.16, "b": 9.14, "gamma": 90.0}}}, "values": {"surface_energy_J_per_m2": 0.85, "ionisation_energy_eV": 6.37, "electron_affinity_eV": 2.29, "ionisation_energy_hse06_eV": 7.13, "electron_affinity_hse06_eV": 1.85, "gap_at_face_eV": 3.95, "empty_surface_states_below_conduction_bottom_eV": 0.13, "tensile_surface_stress_averaged_over_directions_N_per_m": -0.4, "outer_atoms_move_out_from_slab_middle_A": {"F": -0.04, "Mn": -0.36}, "moment_within_spheres_of_topmost_atoms_μB": {"Mn": 4.06}, "their_moment_within_spheres_in_the_crystal_μB": {"Mn": 4.31}}, "ground_state": {"method": "r²SCAN+U", "program": "dft", "energy_above_hull_meV_per_atom": 19, "magnetic_order": "antiferromagnetic", "kind_of_order_is_decided_in_this_method": false}, "notes_on_the_results": {"notes": ["Another cut of this face gives 0.79 J/m².", "The remaining notes are on the crystal's structure and ground state.", "The magnetic order is undecided, since the lowest states are too close to rank with confidence.", "The gap depends on the order: in r²SCAN+U and on the same k-points, another state, with a net moment of 5.0 μB per formula unit, has a gap that is 0.37 eV narrower."]}, "run_times": {"this_property": ["The learned potential PET-OMat, first guess at the structure, which DFT may not use (18 atoms): 8 s on 4 vCPUs (Intel Xeon).", "The learned potential PET-OMat, screening and relaxations of candidate slabs, 4 runs: from 84 s (at most 96 atoms, 1 face) to 5.2 min (at most 96 atoms, 11 faces) on 16 vCPUs, summing to 12 min.", "r²SCAN+U relaxation in a fixed cell, 10 runs (8 k-points, spin-polarised, cell with vacuum): from 30 s (54 atoms, 5 steps) to 2.3 min (90 atoms, 4 steps) on 16 vCPUs, summing to 13 min.", "r²SCAN+U single point, 17 runs (spin-polarised, cell with vacuum): from 11 s (54 atoms, 6 k-points) to 2.0 min (90 atoms, 8 k-points) on 16 vCPUs, summing to 15 min.", "r²SCAN+U single point, 3 runs (18 atoms, spin-polarised): from 24 s (48 k-points) to 33 s (72 k-points) on 4 vCPUs (Intel Xeon), summing to 88 s.", "r²SCAN+U single point with band energies, 5 runs (bands at 22 k-points, spin-polarised, cell with vacuum): from 3.4 min (90 atoms, 8 k-points) to 10 min (90 atoms, 12 k-points) on 16 vCPUs, summing to 27 min.", "r²SCAN+U single point with band energies, 2 runs (18 atoms, bands at 1 k-point, spin-polarised): 13 s (32 k-points) and 13 s (48 k-points) on 4 vCPUs (Intel Xeon).", "HSE06 single point (18 atoms, 32 k-points, spin-polarised): 21 s on 16 vCPUs (AMD EPYC).", "HSE06 single point, 5 runs (spin-polarised, cell with vacuum): from 2.1 min to 5.4 min (both of those: 54 atoms, 6 k-points) on 16 vCPUs, summing to 17 min.", "Together these used 23 vCPU-hours.", "These runs were for 5 cuts of its faces together."]}}